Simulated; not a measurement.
{"series": "N2O* → NO* + N* on Mo(110)", "what_changes": "the layer that covers the face", "about": "These values are gathered from the members' own records, and the series may have further members that aren't given here. A pair of members is compared in the methods that have both. The methods disagree on it if two put it in opposite orders, each by more than any stated margin, and it's otherwise too close to tell if one is within that margin. Signs are counted likewise. A percentage is null where the mean size is within the margin. Agreement between methods doesn't show that they're right.", "quantities": [{"quantity": "the top above the free molecule, in eV", "methods_and_checks": ["Plane-wave PAW DFT. rev-vdW-DF2 made the structures and vibrations, from starts that learned potentials proposed, and r²SCAN+rVV10, optB88-vdW and RPBE are single points on those structures. optB88-vdW is close kin to rev-vdW-DF2, so their agreement shows little. RPBE has no dispersion, so it binds large fragments too weakly, to the slab and to each other. A star marks what is adsorbed. Energies are electronic, with no zero-point energy unless they say so. PET-MAD ran with D3 dispersion. A covered cell keeps its whole layer, and no barrier to getting through that is counted. Against 15 barriers of small molecules on Ru, Rh, Ir and NiAl, derived from measurements (three are those of functionals that match molecular beams, one of them RPBE), the mean absolute error was 0.41 eV (46% of the mean size) in rev-vdW-DF2, 0.50 (55%) in r²SCAN+rVV10, 0.35 (39%) in optB88-vdW and 0.16 (18%) in RPBE. On average rev-vdW-DF2 put the 7 from the gas 0.56 eV (77%) too low, the 5 splittings on the surface 0.29 eV (31%) too low and the 3 recombinations 0.28 eV (22%) too high. In rev-vdW-DF2, 29 differences between them of over 0.2 eV (0.87 on average) were 58% off, and 86% had the right sign. So rev-vdW-DF2 missed our pass mark (0.2 eV and 25%, with differences under 50% off and 85% right in sign). RPBE met it. Trends between faces are barely tested. No measured case had a halogen, a precursor or a large ligand, or was on Mo or a silicide. That check is of clean faces. Among spectators only two values were checked, water's binding among O on Ru and CO's barrier to burning among O on Rh (with 0.44 of a layer, against the measured 0.5), and the mean absolute error was 0.18 eV (20% of the mean size) in rev-vdW-DF2, 0.33 (37%) in r²SCAN+rVV10, 0.18 (21%) in optB88-vdW and 0.27 (30%) in RPBE. These are too few for a pass."], "members": [{"member": "none", "note": "On the lowest proposed path DFT couldn't converge this step's saddle, so the barrier is only an estimate, which may be too high or too low.", "rev-vdW-DF2": -2.41, "r²SCAN+rVV10": -2.6, "optB88-vdW": -2.45, "RPBE": -1.42}, {"member": "PhMe*, 2 in the cell, or 1.1 a nm² (PhMe is toluene, C7H8)", "note": "Its own record lists doubts.", "rev-vdW-DF2": -2.45, "r²SCAN+rVV10": -2.64, "optB88-vdW": -2.45, "RPBE": -1.51}, {"member": "C6H6*, 3 in the cell, or 1.7 a nm² (C6H6 is benzene, C6H6)", "note": "Its own record lists doubts. ", "r²SCAN+rVV10": -2.41, "optB88-vdW": -2.27, "RPBE": -1.15}, {"member": "PhEt*, 3 in the cell, or 1.7 a nm² (PhEt is ethylbenzene, C8H10)", "note": "Its own record lists doubts.", "rev-vdW-DF2": -2.49, "r²SCAN+rVV10": -2.68, "optB88-vdW": -2.55, "RPBE": -1.35}, {"member": "CH2CHCHCH2*, 2 in the cell, or 1.8 a nm²", "note": "Its own record lists doubts. ", "rev-vdW-DF2": -2.44, "r²SCAN+rVV10": -2.62, "optB88-vdW": -2.54, "RPBE": -1.37}, {"member": "(Cp)*, 4 in the cell, or 2.3 a nm² (Cp is cyclopentadienyl, C5H5)", "note": "Its own record lists doubts.", "rev-vdW-DF2": -2.82, "r²SCAN+rVV10": -3.01, "optB88-vdW": -2.9, "RPBE": -1.5}, {"member": "(EtCp)*, 4 in the cell, or 2.3 a nm² (EtCp is ethylcyclopentadienyl, C7H9)", "note": "Its own record lists doubts.", "rev-vdW-DF2": -2.62, "r²SCAN+rVV10": -2.86, "optB88-vdW": -2.74, "RPBE": -1.16}, {"member": "acac*, 4 in the cell, or 2.3 a nm² (acac is acetylacetonate, C5H7O2)", "note": "Its own record lists doubts. ", "r²SCAN+rVV10": -2.24, "optB88-vdW": -2.02, "RPBE": -0.85}, {"member": "CH2CHCH2*, 3 in the cell, or 2.7 a nm²", "note": "Its own record lists doubts.", "rev-vdW-DF2": -2.65, "r²SCAN+rVV10": -2.84, "optB88-vdW": -2.72, "RPBE": -1.52}, {"member": "(CH3)3CN*, 5 in the cell, or 2.9 a nm²", "note": "Its own record lists doubts.", "rev-vdW-DF2": -2.38, "r²SCAN+rVV10": -2.57, "optB88-vdW": -2.41, "RPBE": -1.21}, {"member": "PF3*, 4 in the cell, or 3.6 a nm²", "note": "On the lowest proposed path DFT found no saddle, and its start relaxed straight to the products. Its own record lists doubts.", "r²SCAN+rVV10": -2.14, "optB88-vdW": -2.07, "RPBE": -1.18}, {"member": "N(CH3)2*, 5 in the cell, or 4.5 a nm²", "note": "On the lowest proposed path DFT found no saddle, and its start relaxed straight to the products. Its own record lists doubts. ", "rev-vdW-DF2": -2.03, "r²SCAN+rVV10": -2.17, "optB88-vdW": -2.1, "RPBE": -0.87}, {"member": "Cl*, 10 in the cell, or 8.9 a nm²", "note": "Its own record lists doubts. ", "rev-vdW-DF2": -0.6, "r²SCAN+rVV10": -0.68, "optB88-vdW": -0.58, "RPBE": 0.72}, {"member": "CO*, 12 in the cell, or 10.7 a nm²", "note": "Its own record lists doubts.", "rev-vdW-DF2": -0.73, "r²SCAN+rVV10": -0.86, "optB88-vdW": -0.68, "RPBE": 0.65}, {"member": "O*, 12 in the cell, or 10.7 a nm²", "note": "On the lowest proposed path DFT found no saddle, and its start relaxed straight to the products. Its own record lists doubts. ", "r²SCAN+rVV10": -1.11, "optB88-vdW": -0.99, "RPBE": 0.01}]}]}